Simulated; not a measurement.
{"formula": "HfO2", "space_group": "P4_2/nmc", "property": "point defect", "of": {"defect": "interstitial Si"}, "method": {"name": "HSE06 supercell at one k-point, with the atoms relaxed from where r²SCAN left them after a search in PBEsol, and corrected for its size", "program": "VASP 6.6.1, with our DFT code for the band gap and the permittivities, and pydefect 0.10.1 for the correction", "known_error": "This sort of defect wasn't checked systematically, but donors' levels deeper than 0.1 eV were 0.3 eV from measured ones on average, and anion vacancies' 0.5 eV; those tests had no relaxation in the hybrid. This method failed a later check on impurities of many sorts, though it would have passed without the cases in Ge. It missed 11 of 52 measured levels, and we allowed at most a fifth. With each missed one put at a band edge, it was off by 17% of the gap on average, and a guess of mid-gap by 24%. That leaves out 54 more, which it hadn't settled or hadn't been run for. Of the 33 in hosts other than Ge it missed 2, and was off by 9%, against that guess's 24%."}, "notes": ["Charges from +4 to −4 were calculated, in a supercell of 60 atoms whose images lie 9.5 Å apart. There, at one mean-value k-point, away from Γ, VASP relaxed 29 defect structures with PBEsol, and then, with r²SCAN, the best at each charge that the defect held. A relaxation stops, often at its first step in the second functional, once it is predicted to gain under 4 meV more in the first or 8 meV in the second, and that gain is counted. One that runs out of steps may have up to 50 meV left. The size correction (after Kumagai and Oba) uses a static permittivity of 17 to 174 by axis.", "Each charge's spin was chosen at a k-point that splits degenerate levels, and in PBEsol unless another came close there, so a higher one may be the true one. Only its likeliest places were calculated, so a lower one may have been missed. Only the nearest neighbours are listed, so longer bonds may be left out.", "The remaining notes are on the crystal's structure and ground state.", "The gap in r²SCAN is typically 20 to 30% too narrow, by our tests."], "values": {"stable_charges": null, "transition_levels": null}, "structure": {"origin_choice": 2, "cell": {"a": 3.577, "c": 5.203}, "sites": [["Hf", "2a", 0.75, 0.25, 0.75], ["O", "4d", 0.25, 0.25, 0.0539]], "relaxed_in": "r²SCAN", "starting_structure": "a calculated one from the Materials Project"}, "ground_state": {"method": "r²SCAN", "program": "our DFT code", "energy_above_hull_meV_per_atom": 48, "magnetic_order": "none"}, "notes_on_the_results": {"notes": ["The defect's levels aren't settled, since at a charge of +2, +1, 0, −1, −2, −3 and −4 the whole cell rearranged. Started from the same rearrangement, the perfect supercell gains nothing that matters in PBEsol, so the rearrangement is the defect's own, and reaches too far for this cell. The study goes on without counting those runs of the defect, so none of the numbers below is settled. That leaves no calculated state at a charge of −1, −3 and −4, though one there may be stable. It may lie far lower, so any formation energy below may be far too high, and any charge beyond those that were calculated is a guess.", "VASP then relaxed the perfect cell and 14 of the defect's structures in HSE06, on the same lattice. The perfect cell's atoms hardly moved. The valence-band top is the perfect cell's highest level, moved by r²SCAN's step from its k-point to the true top, and the gap of 6.4 eV is HSE06's by our DFT code. These values leave out spin–orbit coupling, which hardly changes the ground state's gap.", "As the Fermi level rises through the gap, the defect's charge goes from +4 to −2. (+4/−2) isn't settled: at a charge of −1, a state that holds its hole may be missing. Whatever that state's energy, the charges 0 and −2 cross 4.87 eV above the valence-band top and 1.50 eV below the conduction-band bottom. The charge of +4 may not be stable at all, since the state at a charge of −1 may lie lower.", "Counting from the valence-band top, the study from r²SCAN's energies, in the same gap, has (+4/−2) unsettled at 4.83 eV.", "At a charge of +4, it has 6 O at 1.73 to 1.84 Å, and one Hf atom has moved 0.7 Å away from it. At a charge of −2, it has 1 O at 1.80 Å, and one O atom has moved 1.6 Å away from it.", "The defect's own relaxation in HSE06 gained 0.01 eV at +4, 0.02 eV at +3, 0.02 eV at +2, 0.03 eV at +1, 0.02 eV at 0 and 0.02 eV at −2.", "At a charge of +3 the defect can capture a hole from the valence-band top, which frees 5.34 eV. Its luminescence isn't settled, since its levels aren't, so these numbers are only for information. The atoms then move, by 4.4 amu^½ Å in mass-weighted distance, and give 0.78 eV to phonons, so the emission peaks at 4.55 eV. Of that relaxation, 0.17 eV is the correction for the cell's size, mostly for the ions' polarisation beyond it. The motion and its forces are only those within the cell. By the forces that set off that motion, the phonons' mean energy is 62 meV, and so the Huang–Rhys factor is 13. That makes the band 0.52 eV wide at half its height in the cold, and 0.57 eV at 300 K. The two states' parabolas cross 6.6 eV up, which is the classical barrier to capture without light. Any error in HSE06's gap passes into these energies. This capture is at the level (+4/+3), 5.34 eV above the valence-band top and 1.03 eV below the conduction-band bottom. That isn't among the levels above, since the state at a charge of +3 misses being stable by 0.42 eV where it comes nearest. In that state, with one unpaired electron and 65% of the atoms' spin on four Hf, it has 6 O at 1.71 to 1.85 Å, and one Hf atom has moved 0.7 Å away from it.", "At a charge of +3, +2, +1, 0, −1, −2, −3 and −4 at least one starting structure didn't settle, or rearranged the whole cell, and is left out.", "These further numbers aren't settled. States at a charge of +2, +1, 0, −1, −2, −3 and −4 aren't counted, since the whole cell rearranged before the hybrid's own relaxation. If they are counted, then by HSE06's own states, at +4, +3, +2, +1, 0, −1, −2, −3 and −4, the metastable (−1/−2) lies 2.21 eV below the conduction-band bottom, (+4/+2) lies 1.71 eV below the conduction-band bottom, (+2/−4) lies 1.45 eV below the conduction-band bottom, the uncounted state at a charge of +1 misses being stable by 0.58 eV, the uncounted state at a charge of 0 misses being stable by 0.26 eV, the uncounted state at a charge of −1 misses being stable by 0.81 eV, the uncounted state at a charge of −2 misses being stable by 0.06 eV and the uncounted state at a charge of −3 misses being stable by 0.88 eV.", "No functional gave this defect settled charges or levels, so there are none to compare.", "The remaining notes are on the crystal's structure and ground state.", "The crystal lies 48 meV per atom above another structure of this formula, a measured one (COD 1528988) in space group P2_1/c."]}, "run_times": {"this_property": ["Our DFT code, r²SCAN single point (6 atoms, 150 k-points): 5 s on 4 vCPUs (AMD EPYC).", "Our DFT code, HSE06 single point with band energies (6 atoms, 72 k-points, bands at 3 k-points): 16 s on 16 vCPUs (AMD EPYC).", "Our DFT code, r²SCAN single point with band energies (6 atoms, 256 k-points, bands at 4 k-points): 7 s on 4 vCPUs (AMD EPYC).", "Our DFT code, r²SCAN DFPT Γ-point phonons, permittivity and Born charges with their ground state (6 atoms, 150 k-points, further k-points of its own for the field's response): 28 s on 4 vCPUs (AMD EPYC).", "pydefect, finite-size charge corrections, 57 runs: 2 to 7 s each on 4 vCPUs, summing to 2.6 min.", "Its runs, timed or not, include those on the perfect crystal, and the semilocal search for the defect's structures."]}}